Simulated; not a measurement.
{"formula": "Nb2GaC", "space_group": "R-3m", "property": "orbital make-up of the electronic states", "method": {"name": "r²SCAN, with Löwdin's projections of the states", "program": "our DFT code", "known_error": "In our tests on 61 crystals, our DFT code and VASP agreed within 0.05 eV on a centre and 1 point on a share nine times in ten, but another choice of orbitals often changes a share by 10 to 60% of itself, and typically moves a centre by 0.1 eV, or by 0.3 for an early metal's d and 0.7 for a metal's p."}, "notes": ["Our DFT code projects the states on free atoms' orbitals, made orthogonal by Löwdin's method, and our own script averages over energy, so counts and shares are approximate.", "A shell's centre is the mean energy of the middle 80% of its filled states, over all its element's atoms, and its marks are the means around their 10% and 90% points. Its count includes its share of the bonds, so a formally empty shell has one too.", "Energies are from the Fermi level, and states are counted down to −17 eV. A shell may have gaps between its marks, so its centre is a mean and needn't be a level. Weight in a distant band can pull a mark far out, and the centre too.", "Densities of states are of both spins, and are converged to about 5%, except beside narrow peaks and in dips. Those at the Fermi level are averaged over about 0.1 eV, so beside a steep edge they take in its tail.", "The rest of the states lies in shells that aren't named, such as most elements' outer s, or in no orbital, as between the atoms. Most metals' empty p shells aren't projected on, so their neighbours' counts and shares take in part of that weight."], "caution": "The crystal's structure or ground state is in some doubt; see the notes after the results.", "values": {"filled_shells": {"Nb 4d": {"electrons_per_atom": 4.1, "centre_eV": -3.39, "lower_mark_eV": null, "upper_mark_eV": -0.7}, "Ga 4s": {"electrons_per_atom": 1.1, "centre_eV": -6.66, "lower_mark_eV": -9.0, "upper_mark_eV": -3.7}, "Ga 4p": {"electrons_per_atom": 2.1, "centre_eV": -3.13, "lower_mark_eV": -7.4, "upper_mark_eV": -1.2}, "C 2p": {"electrons_per_atom": 3.1, "centre_eV": -4.89, "lower_mark_eV": -6.1, "upper_mark_eV": -3.5}}, "states_at_the_fermi_level_per_eV_per_atom": 0.44, "mean_states_per_eV_per_atom_in_ranges_from_the_fermi_level": {"−1.5 to 0 eV": 0.39, "−0.3 to 0 eV": 0.41, "0 to 0.3 eV": 0.44, "0 to 1.5 eV": 0.67}, "shares_at_the_fermi_level_percent": {"Nb 4d": 74, "Ga 4p": 12, "C 2p": 6, "Ga 4s": 5, "the rest": 3}, "states_at_the_fermi_level_per_eV_per_atom_of_its_element": {"Nb 4d": 0.65, "Ga 4s": 0.085, "Ga 4p": 0.21, "C 2p": 0.11}}, "structure": {"cell": {"a": 3.149, "c": 20.401}, "sites": [["Nb", "6c", 0, 0, 0.2254], ["Ga", "3a", 0, 0, 0], ["C", "3b", 0, 0, 0.5]], "relaxed_in": "r²SCAN", "starting_structure": "a calculated one from the Alexandria database"}, "ground_state": {"method": "r²SCAN", "program": "our DFT code", "energy_above_hull_meV_per_atom": 87, "magnetic_order": "none"}, "notes_on_the_results": {"notes": ["Part of Nb 4d lies far down, among the s bands, which pull its lower mark down to −8.0 eV, so that isn't given as a value.", "Within 1.5 eV of the Fermi level the density of states, per eV and atom and averaged over about 0.1 eV, is highest (1.10) at +0.75 eV. It stays above half of that from +0.33 to +1.23 eV. Within 1.5 eV of the Fermi level it is lowest (0.27) at −0.60 eV.", "The remaining notes are on the crystal's structure and ground state.", "The crystal lies 87 meV per atom above another structure of this formula, one from the Materials Project in space group P6_3/mmc."]}, "run_times": {"this_property": ["Our DFT code, r²SCAN single point with density of states (4 atoms, 13×13×13 k-mesh, 24×24×24 k-mesh for the density of states): 11 s on 16 vCPUs (AMD EPYC)."]}}